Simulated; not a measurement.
{"formula": "Pd4Cu3As2", "space_group": "P-3m1", "property": "Bader charges", "method": {"name": "r²SCAN, with Bader's analysis of the density", "program": "our DFT code", "known_error": "In our tests on over 100 crystals, our DFT code's and VASP's mean charges of an element differed by 0.01 e in the median, and by about 0.3 e at most, in perchlorates, where our DFT code's match a calculation with all the electrons."}, "notes": ["Sites are numbered by element in the order of the structure's list, and are given only where an element's atoms differ by 0.05 e or more.", "A Bader charge is not an oxidation state: in a salt it's usually smaller, and in an alloy it also counts how the atoms share the space.", "Our own script averages the atoms' charges, and gives any maximum of the density on a bond between two like atoms of a non-metal or metalloid to those atoms.", "Electrons between the atoms, as in an electride, count as an atom's unless the density has a maximum there."], "values": {"mean_charges_e": {"Pd": -0.2, "Cu": 0.22, "As": 0.06}, "charges_of_unlike_sites_e": {"Cu1": 0.31, "Cu2": 0.17}, "mean_basin_volumes_Å3": {"Pd": 15.6, "Cu": 11.5, "As": 14.9}}, "structure": {"cell": {"a": 4.234, "c": 8.172}, "sites": [["Pd", "2c", 0, 0, 0.3316], ["Pd", "2d", "1/3", "2/3", 0.128], ["Cu", "1a", 0, 0, 0], ["Cu", "2d", "1/3", "2/3", 0.4863], ["As", "2d", "1/3", "2/3", 0.7916]], "relaxed_in": "r²SCAN", "starting_structure": "a calculated one from the Alexandria database"}, "ground_state": {"method": "r²SCAN", "program": "our DFT code", "energy_above_hull_meV_per_atom": 76, "magnetic_order": "none"}, "notes_on_the_results": {"notes": ["The remaining notes are on the crystal's structure and ground state.", "The crystal's relaxation began in space group C2/m with 9 atoms in the primitive cell, and ended within 0.03 Å of the higher symmetry of space group P-3m1."]}, "run_times": {"this_property": ["Our DFT code, r²SCAN single point with Bader charges (9 atoms, 720 k-points): 21 s on 16 vCPUs (AMD EPYC)."]}}